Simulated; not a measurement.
{"formula": "BaCe2ZnS5", "space_group": "I4/mcm", "property": "surface energy and band edges", "of": {"face": "(1 0 1)", "terminations": ["S, with S at 0.10 Å and Ce at 1.15 Å beneath it as cut", "S, with Ce at 1.05 Å beneath it as cut"]}, "method": {"name": "r²SCAN on a slab", "program": "dft"}, "notes": ["The cut parts a slightly buckled plane of atoms, and a face that ends in the whole plane can have very different values.", "The slab's two sides differ, so its energy and stress are their means, and any pair of numbers is in the order of the terminations.", "The slab is bare and stoichiometric. A learned potential (PET-OMat) chose its cut.", "The remaining notes are on the crystal's structure and ground state.", "r²SCAN leaves the 4f electron of trivalent Ce at the Fermi level, which can make an insulator a metal. A partly filled 4f shell has several states in r²SCAN, and a calculation can end in one that is up to 0.1 eV per atom above the lowest.", "Beside the open 4f shell of trivalent Ce, Eu or Yb, the gap in r²SCAN usually opens at the 4f levels, and was 4 to 8 times too narrow in our tests on five oxides.", "r²SCAN can choose the wrong magnetic order, or give one to a crystal that really has none."], "caution": "Some of these results are doubtful; see the notes after them.", "values": {"mean_surface_energy_J_per_m2": null, "ionisation_energy_eV": null, "electron_affinity_eV": null}, "structure": {"cell": {"a": 7.925, "c": 13.652}, "sites": [["Ba", "4a", 0, 0, 0.25], ["Ce", "8h", 0.1625, 0.6625, 0], ["Zn", "4b", 0, 0.5, 0.25], ["S", "4c", 0, 0, 0], ["S", "16l", 0.15, 0.65, 0.3643]], "relaxed_in": "r²SCAN", "starting_structure": "a measured one from the Crystallography Open Database", "slab": {"atoms": 54, "thickness_A": 20.6, "surface_cell": {"a": 7.91, "b": 8.83, "gamma": 116.6}}}, "ground_state": {"method": "r²SCAN", "program": "dft", "energy_above_hull_meV_per_atom": 3, "magnetic_order": "ferromagnetic", "kind_of_order_is_decided_in_this_method": false}, "notes_on_the_results": {"notes": ["Those differ slightly, which adds to the error of any difference between the runs, and can by itself fail a check.", "As cut, the slab has an electric field inside, from a polar cut or from charge that passes between its sides, and it wasn't relaxed. Another termination of this face needn't have one. Such a field tilts a slab's levels, and makes its energy depend on its thickness. So its figures are unreliable, and none is given as a value.", "The cut breaks 9.6 Ce–S (2.92 to 3.13 Å), 8.0 Ba–S (3.40 to 3.41 Å) and 3.2 Zn–S (2.29 Å) bonds per nm², besides 1.6 Ce–Ce (3.64 Å) contacts, for the two new faces together.", "The remaining notes are on the crystal's structure and ground state.", "The magnetic order is undecided, since the lowest states are too close to rank with confidence.", "The gap depends on the order: in r²SCAN and on the same k-points, another state, with opposed spins and no net moment, has a gap that is 0.16 eV wider.", "A distortion to a lower symmetry strains the crystal by up to 0.3% and shifts atoms by up to 0.05 Å, which is averaged out in the structure that is given."], "on_the_method": {"known_error": "None applies, since it gives no value."}}, "run_times": {"this_property": ["The learned potential PET-OMat, first guess at the structure, which DFT may not use (18 atoms): 12 s on 4 vCPUs (AMD EPYC).", "The learned potential PET-OMat, screening and relaxations of candidate slabs, 3 runs (at most 96 atoms): from 53 s (1 face) to 2.9 min (12 faces) on 16 vCPUs, summing to 5.4 min.", "r²SCAN relaxation in a fixed cell, with its SCF unconverged (72 atoms, 6 k-points, spin-polarised, cell with vacuum): 25 min on 16 vCPUs (AMD EPYC).", "r²SCAN relaxation in a fixed cell, unfinished (72 atoms, 6 k-points, spin-polarised, cell with vacuum): 5.0 h on 32 vCPUs (Intel Xeon).", "r²SCAN single point, 15 runs (spin-polarised): from 26 s (36 atoms, 40 k-points) to 18 min (90 atoms, 12 k-points, cell with vacuum) on 16 vCPUs (AMD EPYC), summing to 1.7 h.", "r²SCAN single point, 2 runs (90 atoms, 35 k-points, spin-polarised, cell with vacuum): 11 to 20 min each on 32 vCPUs (AMD EPYC).", "r²SCAN single point, 2 runs (18 atoms, spin-polarised): 1.7 min (80 k-points) and 9.3 min (490 k-points) on 16 vCPUs.", "r²SCAN relaxation in a fixed cell, 6 runs (spin-polarised, cell with vacuum): from 6.5 min (54 atoms, 6 k-points, 7 steps) to 15 min (108 atoms, 6 k-points, 7 steps) on 16 vCPUs (AMD EPYC), summing to 56 min.", "r²SCAN relaxation in a fixed cell (90 atoms, 20 k-points, spin-polarised, cell with vacuum, 5 steps): 15 min on 32 vCPUs (Intel Xeon).", "r²SCAN single point with band energies, 2 runs (bands at 17 k-points, spin-polarised, cell with vacuum): 11 min (108 atoms, 8 k-points) and 21 min (90 atoms, 12 k-points) on 16 vCPUs (AMD EPYC).", "r²SCAN single point with band energies (90 atoms, 35 k-points, bands at 17 k-points, spin-polarised, cell with vacuum): 13 min on 32 vCPUs (AMD EPYC).", "HSE06 single point (18 atoms, 16 k-points, spin-polarised): 18 min on 16 vCPUs (AMD EPYC).", "r²SCAN single point with band energies, 2 runs (18 atoms, bands at 1 k-point, spin-polarised): 85 s (16 k-points) and 2.7 min (48 k-points) on 4 vCPUs (AMD EPYC).", "HSE06 single point, with its SCF unconverged, 6 runs (spin-polarised, cell with vacuum): from 15 min (54 atoms, 6 k-points) to 1.8 h (72 atoms, 4 k-points) on 32 vCPUs, summing to 4.4 h.", "Together these used 398 vCPU-hours.", "These runs were for 5 cuts of its faces together."]}}